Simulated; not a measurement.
{"series": "on Si(100)-(2×1), with one OH and one H on each dimer, and every OH on the same side of the row: a precursor of Zr binds at O–H and loses NMe₂ as HNMe₂", "what_changes": "the rest of the precursor", "about": "These values are gathered from the members' own records, and the series may have further members that aren't given here. A pair of members is compared in the methods that have both. The methods disagree on it if two put it in opposite orders, each by more than any stated margin, and it's otherwise too close to tell if one is within that margin. Signs are counted likewise. A percentage is null where the mean size is within the margin. Agreement between methods doesn't show that they're right.", "quantities": [{"quantity": "the adsorption energy, in eV", "methods_and_checks": ["Plane-wave PAW DFT on slabs in VASP 6.6.1, with no zero-point terms. A learned potential proposed the structures, r²SCAN+rVV10 converged them, and any other method is a single point on those. This sort of step missed our check against measurements. Against 4 measured apparent activation energies, of silanes with silica's OH and of water with Al–CH₃, with zero-point terms added, r²SCAN+rVV10 was off by 0.27 eV on average (31% of their mean size), and too low in 2. On the same structures the error was 0.26 eV (30%) in HSE06-D3(BJ), 0.28 eV (33%) in rev-vdW-DF2, 0.48 eV (56%) in RPBE. Of 5 differences over 0.3 eV between those cases, r²SCAN+rVV10 had the right sign in 3, and was off by 0.45 eV (55%) on average. One reference was measured in supercritical CO₂, and one is our slope through two measured rates. No barrier of a metal precursor, or on a nitride, was checked. As a rough test of energies, one molecule's ligand exchanges in r²SCAN+rVV10 released this share of a whole cycle's measured heat, which includes the film's condensation: 72% for Al₂O₃. These checks, and any counts of repeated searches, are from calculations in our DFT code, another code. On our DFT code's structures for 81 cases, VASP's barriers and energies differed from that code's by a mean 0.016 eV in r²SCAN+rVV10 (1.4% of their mean size), by 0.009 eV or less in HSE06-D3(BJ) and RPBE (under 1%), and by 0.031 eV in rev-vdW-DF2 (3%). In the 38 quickest of 64 cases that were repeated whole, r²SCAN+rVV10's values differed by a median 0.013 eV (1%). But three of those searches ended with another path or site, and had values up to fourfold, or 1.5 eV, apart. RPBE has no dispersion term, so can put a state that dispersion binds, as it does a large adsorbed molecule, far too high. The methods' agreement is therefore also counted without it. A value “on a cluster” is a hybrid's on the slab, corrected to the named method on a cluster that is cut from it, and so isn't independent of that hybrid's."], "members": [{"member": "Zr(NMe₂)₄", "note": "Its own record lists a doubt.", "r²SCAN+rVV10": -1.36, "HSE06-D3(BJ)": -1.35, "rev-vdW-DF2": -1.26, "RPBE": 0.57, "ωB97M-V on a cluster": -1.33}, {"member": "ZrCp(NMe₂)₃", "note": "Its own record lists a doubt.", "r²SCAN+rVV10": -1.09, "HSE06-D3(BJ)": -1.11, "rev-vdW-DF2": -1.06, "RPBE": 0.33, "ωB97M-V on a cluster": -1.06}], "agreement": {"margin": 0.03, "all methods but RPBE and ωB97M-V on a cluster": {"on_each_member's_sign": {"agree": 2, "disagree": 0}, "on_each_pair's_order": {"agree": 1, "disagree": 0}}, "all methods": {"on_each_member's_sign": {"agree": 0, "disagree": 2}, "on_each_pair's_order": {"agree": 0, "disagree": 1}}, "HSE06-D3(BJ) against r²SCAN+rVV10": {"on_each_member's_sign": {"agree": 2, "disagree": 0}, "on_each_pair's_order": {"agree": 1, "disagree": 0}, "mean_difference": -0.005, "mean_absolute_difference_as_percent_of_the_mean_size": 1.2, "mean_absolute_difference_in_changes_between_members_as_percent_of_their_mean_size": 11.1}, "rev-vdW-DF2 against r²SCAN+rVV10": {"on_each_member's_sign": {"agree": 2, "disagree": 0}, "on_each_pair's_order": {"agree": 1, "disagree": 0}, "mean_difference": 0.065, "mean_absolute_difference_as_percent_of_the_mean_size": 5.3, "mean_absolute_difference_in_changes_between_members_as_percent_of_their_mean_size": 25.9}, "RPBE against r²SCAN+rVV10": {"on_each_member's_sign": {"agree": 0, "disagree": 2}, "on_each_pair's_order": {"agree": 0, "disagree": 1}, "mean_difference": 1.68, "mean_absolute_difference_as_percent_of_the_mean_size": 136.7, "mean_absolute_difference_in_changes_between_members_as_percent_of_their_mean_size": 188.9}, "ωB97M-V on a cluster against r²SCAN+rVV10": {"on_each_member's_sign": {"agree": 2, "disagree": 0}, "on_each_pair's_order": {"agree": 1, "disagree": 0}, "mean_difference": 0.03, "mean_absolute_difference_as_percent_of_the_mean_size": 2.4, "mean_absolute_difference_in_changes_between_members_as_percent_of_their_mean_size": 0.0}}}, {"quantity": "the reaction energy, in eV", "methods_and_checks": ["Plane-wave PAW DFT on slabs in VASP 6.6.1, with no zero-point terms. A learned potential proposed the structures, r²SCAN+rVV10 converged them, and any other method is a single point on those. This sort of step missed our check against measurements. Against 4 measured apparent activation energies, of silanes with silica's OH and of water with Al–CH₃, with zero-point terms added, r²SCAN+rVV10 was off by 0.27 eV on average (31% of their mean size), and too low in 2. On the same structures the error was 0.26 eV (30%) in HSE06-D3(BJ), 0.28 eV (33%) in rev-vdW-DF2, 0.48 eV (56%) in RPBE. Of 5 differences over 0.3 eV between those cases, r²SCAN+rVV10 had the right sign in 3, and was off by 0.45 eV (55%) on average. One reference was measured in supercritical CO₂, and one is our slope through two measured rates. No barrier of a metal precursor, or on a nitride, was checked. As a rough test of energies, one molecule's ligand exchanges in r²SCAN+rVV10 released this share of a whole cycle's measured heat, which includes the film's condensation: 72% for Al₂O₃. These checks, and any counts of repeated searches, are from calculations in our DFT code, another code. On our DFT code's structures for 81 cases, VASP's barriers and energies differed from that code's by a mean 0.016 eV in r²SCAN+rVV10 (1.4% of their mean size), by 0.009 eV or less in HSE06-D3(BJ) and RPBE (under 1%), and by 0.031 eV in rev-vdW-DF2 (3%). In the 38 quickest of 64 cases that were repeated whole, r²SCAN+rVV10's values differed by a median 0.013 eV (1%). But three of those searches ended with another path or site, and had values up to fourfold, or 1.5 eV, apart. RPBE has no dispersion term, so can put a state that dispersion binds, as it does a large adsorbed molecule, far too high. The methods' agreement is therefore also counted without it. A value “on a cluster” is a hybrid's on the slab, corrected to the named method on a cluster that is cut from it, and so isn't independent of that hybrid's."], "members": [{"member": "Zr(NMe₂)₄", "note": "Its own record lists a doubt.", "r²SCAN+rVV10": -1.62, "HSE06-D3(BJ)": -1.75, "rev-vdW-DF2": -1.56, "RPBE": -0.83, "ωB97M-V on a cluster": -1.75}, {"member": "ZrCp(NMe₂)₃", "note": "Its own record lists a doubt.", "r²SCAN+rVV10": -1.79, "HSE06-D3(BJ)": -1.92, "rev-vdW-DF2": -1.72, "RPBE": -0.88}], "agreement": {"margin": 0.03, "all methods but RPBE and ωB97M-V on a cluster": {"on_each_member's_sign": {"agree": 2, "disagree": 0}, "on_each_pair's_order": {"agree": 1, "disagree": 0}}, "all methods": {"on_each_member's_sign": {"agree": 2, "disagree": 0}, "on_each_pair's_order": {"agree": 1, "disagree": 0}}, "HSE06-D3(BJ) against r²SCAN+rVV10": {"on_each_member's_sign": {"agree": 2, "disagree": 0}, "on_each_pair's_order": {"agree": 1, "disagree": 0}, "mean_difference": -0.13, "mean_absolute_difference_as_percent_of_the_mean_size": 7.6, "mean_absolute_difference_in_changes_between_members_as_percent_of_their_mean_size": 0.0}, "rev-vdW-DF2 against r²SCAN+rVV10": {"on_each_member's_sign": {"agree": 2, "disagree": 0}, "on_each_pair's_order": {"agree": 1, "disagree": 0}, "mean_difference": 0.065, "mean_absolute_difference_as_percent_of_the_mean_size": 3.8, "mean_absolute_difference_in_changes_between_members_as_percent_of_their_mean_size": 5.9}, "RPBE against r²SCAN+rVV10": {"on_each_member's_sign": {"agree": 2, "disagree": 0}, "on_each_pair's_order": {"agree": 1, "disagree": 0}, "mean_difference": 0.85, "mean_absolute_difference_as_percent_of_the_mean_size": 49.9, "mean_absolute_difference_in_changes_between_members_as_percent_of_their_mean_size": 70.6}}}]}